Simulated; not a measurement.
{"formula": "Sn2TeSe6", "space_group": "C2/m", "property": "point defect", "of": {"defect": "interstitial Te"}, "method": {"name": "HSE06 supercell at one k-point, with the atoms held where r²SCAN+rVV10 left them after a search in PBEsol, and corrected for its size", "program": "VASP 6.6.1, with our DFT code for the band gap and the permittivities, and pydefect 0.10.1 for the correction"}, "notes": ["Charges from +4 to +2 were calculated, in a supercell of 54 atoms whose images lie 11.6 Å apart. There, at one mean-value k-point, away from Γ, VASP relaxed 14 defect structures with PBEsol, and then, with r²SCAN+rVV10, the best at each charge that the defect held. A relaxation stops, often at its first step in the second functional, once it is predicted to gain under 4 meV more in the first or 8 meV in the second, and that gain is counted. One that runs out of steps may have up to 50 meV left. The size correction (after Kumagai and Oba) uses a static permittivity of 9 to 66 by axis.", "VASP then ran HSE06 on three of the defect's structures and on the perfect cell, with the atoms held. Those are the states that were stable in r²SCAN or might become so, and the hybrid hasn't tested any other charge. The valence-band top is the perfect cell's highest level, moved by r²SCAN's step from its k-point to the true top, and the gap of 0.6 eV is HSE06's by our DFT code. These values leave out spin–orbit coupling, which hardly changes the ground state's gap.", "Only its likeliest places were calculated, so a lower one may have been missed. Only the nearest neighbours are listed, so longer bonds may be left out.", "A shallow level's depth isn't the hybrid's own, since the model takes its mass and permittivity from the study in r²SCAN."], "caution": "The crystal's structure or ground state is in some doubt; see the notes after the results.", "structure": {"cell": {"a": 16.674, "b": 3.864, "c": 7.734, "beta": 103.06}, "sites": [["Sn", "4i", 0.3327, 0, 0.6649], ["Te", "2a", 0, 0, 0], ["Se", "4i", 0.1725, 0, 0.0898], ["Se", "4i", 0.166, 0, 0.5824], ["Se", "4i", 0.5002, 0, 0.7376]], "relaxed_in": "r²SCAN+rVV10", "starting_structure": "a calculated one from the Alexandria database"}, "values": {"host_band_gap_eV": 0.59, "stable_charges": null, "transition_levels": [{"charges": "+4/+3", "above_valence_band_eV": 0.49, "below_conduction_band_eV": 0.1, "kind": "shallow donor"}, {"charges": "+3/+2", "above_valence_band_eV": 0.53, "below_conduction_band_eV": 0.06, "kind": "shallow donor"}, {"charges": "+2/+1", "above_valence_band_eV": null, "below_conduction_band_eV": null}, {"charges": "+1/0", "above_valence_band_eV": null, "below_conduction_band_eV": null}]}, "ground_state": {"method": "r²SCAN+rVV10", "program": "our DFT code", "energy_above_hull_meV_per_atom": 8, "magnetic_order": "none"}, "notes_on_the_results": {"notes": ["The study in r²SCAN has these doubts. No charge more negative than +2 was calculated. The defect may rearrange again to take more carriers, so which of those are stable isn't known. The hybrid ran only on its structures, so a level beside a charge of +1 and 0 isn't settled here either.", "As the Fermi level rises through the gap, the defect's charge seems to go from +4 to +3, then +2, then +1, then 0. (+4/+3) is shallow: no deeper state of its electron was found, and a hydrogen-like model with a calculated band mass of 0.36 free-electron masses binds it by roughly 0.1 eV. (+3/+2) is shallow: no deeper state of its electron was found, and a hydrogen-like model with a calculated band mass of 0.36 free-electron masses binds it by roughly 0.058 eV. (+2/+1) is shallow: no supercell had that charge, and a hydrogen-like model with a calculated band mass of 0.36 free-electron masses binds it by roughly 0.026 eV. (+1/0) is shallow: no supercell had that charge, and a hydrogen-like model with a calculated band mass of 0.36 free-electron masses binds it by under 0.01 eV. No negative state was found to be stable in the gap.", "Counting from the valence-band top, the study from r²SCAN+rVV10's energies, in the same gap, has (+4/+2) at 0.44 eV; (+2/+1) shallow, about 0.026 eV from the conduction-band bottom by a hydrogen-like model; (+1/0) shallow, under 0.01 eV from the conduction-band bottom by a hydrogen-like model. Not all of that study's levels are settled.", "At a charge of +4, it has 6 Se at 2.70 to 2.79 Å.", "No run was made at a charge of +1 and 0, so a deeper state there isn't ruled out. No run was made at a negative charge, since the search stops where PBEsol shows no level of the defect's own for more electrons, so such a state isn't ruled out. The search stops at a charge of +4, though the defect has more electrons to lose. So a level may be missing where the Fermi level is low.", "The remaining notes are on the crystal's structure and ground state.", "In r²SCAN+rVV10, a gap as narrow as this crystal's is often half the real one, or less."], "on_the_method": {"known_error": "This sort of defect wasn't checked systematically, but donors' levels deeper than 0.1 eV were 0.3 eV from measured ones on average, and anion vacancies' 0.5 eV."}}, "run_times": {"this_property": ["Our DFT code, r²SCAN single point, 2 runs (9 atoms): 8 s (36 k-points) and 15 s (160 k-points) on 4 vCPUs (AMD EPYC).", "Our DFT code, r²SCAN single point with band energies (9 atoms, 96 k-points, bands at 170 k-points): 19 s on 16 vCPUs (AMD EPYC).", "Our DFT code, r²SCAN single point with band energies (9 atoms, 96 k-points, bands at 53 k-points): 19 s on 4 vCPUs (AMD EPYC).", "Our DFT code, HSE06 single point with band energies (9 atoms, 80 k-points, bands at 6 k-points): 4.0 min on 16 vCPUs (Intel Xeon).", "Our DFT code, r²SCAN single point with band energies (9 atoms, 96 k-points, bands at 4 k-points): 20 s on 4 vCPUs (Intel Xeon).", "Our DFT code, r²SCAN DFPT Γ-point phonons, permittivity and Born charges with their ground state (9 atoms, 96 k-points, 288-point k-mesh for the density and further k-points of its own for the field's response): 4.3 min on 16 vCPUs (Intel Xeon).", "pydefect, finite-size charge corrections, 21 runs: 2 to 3 s each on 4 vCPUs, summing to 44 s.", "Its runs, timed or not, include those on the perfect crystal, and the semilocal search for the defect's structures."]}}